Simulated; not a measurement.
{"formula": "Cs2RbIF6", "space_group": "P-1", "property": "band gap", "method": {"name": "HSE06, without phonons or spin–orbit coupling, but for the values that name the coupling", "program": "dft"}, "notes": ["The change that spin–orbit coupling makes to the gap is from HSE06 made self-consistent with it.", "Coordinates of k are in the reciprocal axes of the conventional cell."], "values": {"band_gap_eV": 4.89, "gap_type": "indirect", "valence_top_at": "zone-boundary point k = (0, 0, 0.5)", "conduction_bottom_at": "zone-boundary point k = (0.5, 0, 0)", "least_direct_gap_eV": 5.0, "least_direct_gap_at": "zone-boundary point k = (0.5, 0, 0)", "band_gap_with_spin_orbit_eV": 4.76, "least_direct_gap_with_spin_orbit_eV": 4.91}, "structure": {"cell": {"a": 5.584, "b": 5.847, "c": 7.606, "alpha": 105.58, "beta": 102.52, "gamma": 94.12}, "sites": [["Cs", "2i", 0.2506, 0.7423, 0.4929], ["Rb", "1a", 0, 0, 0], ["I", "1e", 0.5, 0.5, 0], ["F", "2i", 0.1569, 0.5348, 0.862], ["F", "2i", 0.206, 0.1922, 0.3784], ["F", "2i", 0.4411, 0.144, 0.8644]], "relaxed_in": "r²SCAN", "starting_structure": "a calculated one from the Alexandria database"}, "ground_state": {"method": "r²SCAN", "program": "dft", "energy_above_hull_meV_per_atom": 44, "band_gap_eV": 3.58, "band_gap_with_spin_orbit_eV": 3.44, "magnetic_order": "none"}, "notes_on_the_results": {"on_the_method": {"known_error": "In our tests on ten ionic halides to which it gave 4 to 6 eV, HSE06 was 1.1 to 2.6 eV narrower than the measured band gap."}}, "run_times": {"this_property": ["HSE06 single point with band energies, 2 runs (10 atoms): 12 s (30 k-points, bands at 8 k-points) and 16 s (18 k-points, bands at 2 k-points) on 16 vCPUs (Intel Xeon).", "HSE06+SOC single point with band energies (10 atoms, 18 k-points, bands at 2 k-points): 84 s on 16 vCPUs (Intel Xeon).", "Together these used 30 vCPU-minutes."]}}